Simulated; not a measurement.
{"material": "Nb₃Ir on InGaAs₂(001)", "family": "metallic compounds on III–V and II–VI semiconductors", "design": {"semiconductor": "InGaAs2", "face": "(001)", "contact": "Nb3Ir"}, "name": "Nb₃Ir on InGaAs₂(001)", "semiconductor": "InGaAs2", "semiconductor_face": "(001)", "contact": "Nb3Ir", "contact_structure": "relaxed from COD 4124664", "contact_space_group": "Pm-3n", "spin": "none, so any magnetic order is left out", "terminating_element": null, "segregated_element": null, "method": "Periodic cells of alternating semiconductor and contact, each with two interfaces and its own orientation of the contact, which takes the strain. The learned potential PET-MAD chose each cell's endings and arrangement. Our DFT code then relaxed all but the semiconductor's middle in r²SCAN (PAW, 480 eV). A barrier joins r²SCAN's Fermi level to the bulk's HSE06 band edges through the electrostatic potential in that middle, with spin–orbit coupling in the valence edge. It and the interface energy are means of the cell's two interfaces. The interface energy is against the bulk semiconductor and the strained contact, whose strain energy is the learned potential's, at the chemical potentials given, which are in the middle of any range that is left free, and against the pure element for any added atoms. That with no reservoir has each cell at the potentials that favour it least, of those that the two crystals allow with the difference between the two mixed elements held as given. A relaxation has settled once its forces are under 0.12 eV/Å and the next step promises under 0.03 eV, or once they are under 0.35 eV/Å and two steps have gained under 0.03 eV.", "check_against_measurements": {"summary": "This method failed its comparison with measurements on such contacts. Against 47 published barriers of cleanly laid contacts on III–V crystals, nearly all pure metals and two on an antimony-covered face, it was 0.30 eV off (root mean square), and 0.19 eV too low on average. The difference between two contacts on one crystal was 0.22 eV off, which is worse than the 0.17 eV of predicting none, though the difference between two semiconductors under one metal did beat that. These compounds, the ordered alloys and interface energies are unchecked. So these values are this method's, and aren't known to be a real contact's.", "properties": {}}, "notes": ["arsenic's chemical potential is against its layers as r²SCAN relaxed them, which lie much further apart than in grey arsenic", "every interface is clean and at 0 K; the search lets the outer 3 to 4 Å of each crystal mix, which for a reactive metal can take up most or all of the contact, as that may be only 11 Å thick", "the search is short and can miss the lowest arrangement, and the barriers have no image lowering or band bending", "the k-mesh is shifted to leave out the zone's centre, so states at a band's very edge aren't sampled; a negative barrier means that the Fermi level lies in the band, and its size is rough", "VASP supplied the band edges' small steps from the k-mesh to the true extrema, and the spin–orbit shift", "the two mixed elements' chemical potentials differ as the energies of formation of InAs and GaAs do, or as nearly as the contact allows", "InGaAs₂ is an ordered crystal, which stands for the alloy with equal parts"], "caution": "Some of these results are doubtful; see the notes after them.", "electron_barrier_eV": -0.01, "hole_barrier_eV": 0.53, "hse06_band_gap_eV": 0.52, "interface_energy_J_per_m2": 0.62, "interface_energy_with_no_reservoir_J_per_m2": 1.23, "values_are": "means over the cells", "cells_without_a_result": 0, "barrier_standard_error_eV": 0.14, "barrier_standard_error_is": "from the 0.14 eV by which such a contact's cells usually scatter", "chemical_potentials_against_the_elements_eV": {"In": -0.36, "Ga": -0.49, "As": -0.36, "Nb": -0.33, "Ir": -0.98}, "cells": [{"contact_face": "(110)", "contact_strains_percent": [-1.2, -6.8], "area_angstrom2": 103.5, "formula": "As54Ga24In25Ir18Nb73", "electron_barrier_eV": -0.01, "hole_barrier_eV": 0.53, "interface_energy_J_per_m2": 0.62, "k_mesh": [4, 2, 1], "largest_force_eV_per_angstrom": 0.046, "relaxation_settled": true, "thickest_mixed_layer_angstrom": 1.5, "contact_atoms": 91, "contact_atoms_over_3.6_angstrom_from_the_semiconductors": 54, "structure_from_the_learned_potential": {"lattice_angstrom": [[8.308, 0.0, 0.0], [0.0, 12.462, 0.0], [2.791, 6.212, 39.617]], "species": ["Ir", "Ir", "Ir", "Ir", "Ir", "Ir", "Nb", "Nb", "Nb", "Nb", "Nb", "Nb", "Nb", "Nb", "Nb", "Nb", "Nb", "Nb", "Nb", "Nb", "Nb", "Nb", "Nb", "Nb", "As", "As", "As", "As", "As", "As", "In", "In", "In", "In", "In", "In", "As", "As", "As", "As", "As", "As", "Ga", "Ga", "Ga", "Ga", "Ga", "Ga", "As", "As", "As", "As", "As", "As", "In", "In", "In", "In", "In", "In", "As", "As", "As", "As", "As", "As", "Ga", "Ga", "Ga", "Ga", "Ga", "Ga", "As", "As", "As", "As", "As", "As", "In", "In", "In", "In", "In", "In", "As", "As", "As", "As", "As", "As", "Ga", "Ga", "Ga", "Ga", "Ga", "Ga", "As", "As", "As", "As", "As", "As", "In", "In", "In", "In", "In", "In", "As", "As", "As", "As", "As", "As", "Ga", "Ga", "Ga", "Ga", "Ga", "Ga", "In", "Nb", "As", "As", "As", "As", "As", "As", "Nb", "Nb", "Nb", "Nb", "Nb", "Nb", "Nb", "Nb", "Nb", "Nb", "Nb", "Nb", "Nb", "Nb", "Nb", "Nb", "Nb", "Nb", "Ir", "Ir", "Ir", "Ir", "Ir", "Ir", "Nb", "Nb", "Nb", "Nb", "Nb", "Nb", "Nb", "Nb", "Nb", "Nb", "Nb", "Nb", "Nb", "Nb", "Nb", "Nb", "Nb", "Nb", "Ir", "Ir", "Ir", "Ir", "Ir", "Ir", "Nb", "Nb", "Nb", "Nb", "Nb", "Nb", "Nb", "Nb", "Nb", "Nb", "Nb", "Nb", "Nb", "Nb", "Nb", "Nb", "Nb", "Nb"], "cartesian_positions_angstrom": [[6.219, 6.254, -15.936], [2.048, 6.235, -15.934], [0.666, 2.074, -15.892], [7.599, 10.415, -15.893], [3.432, 10.409, -15.881], [4.834, 2.082, -15.874], [8.252, 7.779, -14.984], [8.324, 4.708, -14.981], [5.554, 8.882, -14.98], [2.715, 3.606, -14.972], [5.45, 11.917, -14.884], [2.816, 0.572, -14.882], [4.134, 6.247, -14.131], [8.286, 0.016, -14.046], [2.734, 8.327, -14.1], [5.532, 4.166, -14.096], [1.366, 10.397, -13.976], [6.896, 2.095, -13.961], [6.834, 6.701, -12.983], [1.436, 5.795, -12.985], [6.928, 9.893, -12.967], [1.342, 2.595, -12.964], [4.056, 10.834, -12.827], [4.208, 1.654, -12.82], [4.802, 8.292, -12.442], [3.469, 4.206, -12.434], [0.629, 8.252, -12.355], [7.646, 4.244, -12.353], [6.227, 12.392, -12.318], [2.037, 0.087, -12.319], [6.224, 2.282, -10.559], [2.091, 10.185, -10.55], [2.013, 6.135, -10.223], [6.283, 6.373, -10.22], [2.034, 2.332, -10.192], [6.285, 10.148, -10.188], [4.205, 2.097, -8.742], [8.185, 2.081, -8.719], [4.114, 10.373, -8.739], [0.129, 10.388, -8.711], [4.149, 6.238, -8.68], [8.303, 6.236, -8.526], [0.004, 0.005, -7.317], [8.247, 4.131, -7.253], [8.371, 8.339, -7.248], [4.158, 12.463, -7.338], [4.128, 4.155, -7.299], [4.182, 8.32, -7.295], [6.23, -0.009, -5.951], [6.183, 4.147, -5.909], [6.259, 8.324, -5.932], [2.086, 12.473, -5.951], [2.052, 4.139, -5.933], [2.129, 8.315, -5.907], [6.231, 10.385, -4.323], [6.231, 2.077, -4.323], [6.231, 6.231, -4.323], [2.077, 10.385, -4.323], [2.077, 2.077, -4.323], [2.077, 6.231, -4.323], [0.0, 10.385, -2.726], [8.308, 2.077, -2.726], [8.308, 6.231, -2.726], [4.154, 10.385, -2.726], [4.154, 2.077, -2.726], [4.154, 6.231, -2.726], [0.0, 0.0, -1.363], [8.308, 4.154, -1.363], [8.308, 8.308, -1.363], [4.154, 12.462, -1.363], [4.154, 4.154, -1.363], [4.154, 8.308, -1.363], [6.231, 0.0, 0.0], [6.231, 4.154, 0.0], [6.231, 8.308, 0.0], [2.077, 12.462, 0.0], [2.077, 4.154, 0.0], [2.077, 8.308, 0.0], [6.231, 10.385, 1.597], [6.231, 2.077, 1.597], [6.231, 6.231, 1.597], [2.077, 10.385, 1.597], [2.077, 2.077, 1.597], [2.077, 6.231, 1.597], [0.0, 10.385, 3.195], [8.308, 2.077, 3.195], [8.308, 6.231, 3.195], [4.154, 10.385, 3.195], [4.154, 2.077, 3.195], [4.154, 6.231, 3.195], [0.0, 0.0, 4.557], [8.308, 4.154, 4.557], [8.308, 8.308, 4.557], [4.154, 12.462, 4.557], [4.154, 4.154, 4.557], [4.154, 8.308, 4.557], [6.225, 0.023, 5.963], [6.254, 4.181, 5.888], [6.242, 8.291, 5.887], [2.057, 12.432, 5.915], [2.064, 4.116, 5.932], [2.079, 8.305, 5.988], [6.396, 6.238, 7.494], [6.166, 10.336, 7.481], [1.946, 2.019, 7.526], [6.291, 2.168, 7.534], [2.103, 6.167, 7.56], [2.02, 10.417, 7.587], [4.108, 2.128, 9.003], [8.174, 10.403, 9.145], [4.139, 10.293, 9.17], [4.338, 6.202, 9.173], [0.069, 6.119, 9.328], [8.27, 2.182, 9.333], [4.545, 0.036, 10.311], [3.363, 4.009, 10.47], [7.392, 12.459, 10.471], [0.009, 8.342, 10.539], [3.663, 8.225, 10.568], [6.03, 4.88, 10.635], [1.901, 0.259, 11.068], [0.265, 4.09, 11.268], [7.608, 2.094, 12.642], [0.696, 6.271, 12.647], [6.253, 10.307, 12.695], [4.83, 6.278, 12.697], [3.558, 2.078, 12.719], [2.05, 10.343, 12.745], [5.557, 0.372, 12.933], [5.591, 3.741, 13.096], [2.675, 4.597, 13.106], [2.825, 7.884, 13.138], [8.26, 8.744, 13.198], [0.032, 11.995, 13.233], [1.4, 2.082, 14.279], [6.926, 6.225, 14.36], [4.166, 10.39, 14.364], [2.796, 0.003, 14.357], [0.003, 4.154, 14.349], [5.529, 8.299, 14.38], [6.858, 1.514, 15.173], [4.103, 5.657, 15.216], [1.441, 6.761, 15.221], [4.23, 2.64, 15.221], [6.961, 10.936, 15.252], [1.339, 9.813, 15.276], [0.691, 0.012, 16.142], [4.859, 0.006, 16.166], [2.092, 4.138, 16.146], [6.23, 4.15, 16.167], [3.453, 8.291, 16.184], [7.618, 8.29, 16.181], [5.546, 9.849, 17.135], [8.321, 5.693, 17.118], [2.778, 1.55, 17.106], [5.532, 6.743, 17.133], [0.001, 2.593, 17.092], [2.766, 10.907, 17.129], [4.156, 4.148, 18.047], [6.933, 0.002, 18.032], [1.382, 8.294, 18.054], [2.77, 6.22, 18.085], [5.549, 2.078, 18.072], [8.311, 10.381, 18.085], [4.151, 8.823, 19.019], [6.93, 4.675, 19.008], [1.389, 0.526, 18.994], [6.924, 7.767, 19.015], [1.39, 3.621, 18.997], [4.164, 11.932, 19.0], [0.691, 6.219, 19.958], [3.467, 2.075, 19.94], [6.233, 10.373, 19.945], [4.848, 6.224, 19.961], [7.621, 2.078, 19.938], [2.078, 10.378, 19.949], [2.765, 7.765, 20.896], [5.541, 3.625, 20.885], [8.313, 11.929, 20.867], [2.775, 4.68, 20.895], [5.544, 0.521, 20.87], [0.002, 8.823, 20.895], [1.39, 2.08, 21.797], [4.155, 10.371, 21.803], [6.924, 6.224, 21.835], [8.312, 4.158, 21.86], [2.772, -0.005, 21.834], [5.539, 8.293, 21.866], [1.377, 6.754, 22.811], [4.153, 2.611, 22.78], [6.924, 10.899, 22.76], [4.167, 5.697, 22.81], [6.931, 1.553, 22.756], [1.393, 9.839, 22.787]]}, "structure_relaxed_in_r2scan": {"lattice_angstrom": [[8.308, 0.0, 0.0], [0.0, 12.462, 0.0], [2.789, 6.21, 39.681]], "species": ["Ir", "Ir", "Ir", "Ir", "Ir", "Ir", "Nb", "Nb", "Nb", "Nb", "Nb", "Nb", "Nb", "Nb", "Nb", "Nb", "Nb", "Nb", "Nb", "Nb", "Nb", "Nb", "Nb", "Nb", "As", "As", "As", "As", "As", "As", "In", "In", "In", "In", "In", "In", "As", "As", "As", "As", "As", "As", "Ga", "Ga", "Ga", "Ga", "Ga", "Ga", "As", "As", "As", "As", "As", "As", "In", "In", "In", "In", "In", "In", "As", "As", "As", "As", "As", "As", "Ga", "Ga", "Ga", "Ga", "Ga", "Ga", "As", "As", "As", "As", "As", "As", "In", "In", "In", "In", "In", "In", "As", "As", "As", "As", "As", "As", "Ga", "Ga", "Ga", "Ga", "Ga", "Ga", "As", "As", "As", "As", "As", "As", "In", "In", "In", "In", "In", "In", "As", "As", "As", "As", "As", "As", "Ga", "Ga", "Ga", "Ga", "Ga", "Ga", "In", "Nb", "As", "As", "As", "As", "As", "As", "Nb", "Nb", "Nb", "Nb", "Nb", "Nb", "Nb", "Nb", "Nb", "Nb", "Nb", "Nb", "Nb", "Nb", "Nb", "Nb", "Nb", "Nb", "Ir", "Ir", "Ir", "Ir", "Ir", "Ir", "Nb", "Nb", "Nb", "Nb", "Nb", "Nb", "Nb", "Nb", "Nb", "Nb", "Nb", "Nb", "Nb", "Nb", "Nb", "Nb", "Nb", "Nb", "Ir", "Ir", "Ir", "Ir", "Ir", "Ir", "Nb", "Nb", "Nb", "Nb", "Nb", "Nb", "Nb", "Nb", "Nb", "Nb", "Nb", "Nb", "Nb", "Nb", "Nb", "Nb", "Nb", "Nb"], "cartesian_positions_angstrom": [[6.224, 6.26, -15.976], [2.049, 6.231, -15.977], [0.669, 2.086, -15.93], [7.602, 10.401, -15.928], [3.45, 10.417, -15.921], [4.82, 2.075, -15.921], [8.266, 7.783, -15.001], [8.315, 4.704, -15.002], [5.546, 8.851, -15.008], [2.725, 3.639, -15.009], [5.473, 11.92, -14.932], [2.797, 0.571, -14.933], [4.136, 6.246, -14.155], [8.29, 0.013, -14.092], [2.726, 8.313, -14.177], [5.547, 4.177, -14.177], [1.353, 10.385, -14.033], [6.917, 2.104, -14.03], [6.824, 6.67, -13.02], [1.451, 5.822, -13.022], [6.911, 9.902, -12.998], [1.36, 2.587, -12.996], [4.024, 10.801, -12.936], [4.246, 1.686, -12.931], [4.795, 8.3, -12.454], [3.479, 4.189, -12.456], [0.626, 8.271, -12.376], [7.648, 4.221, -12.373], [6.201, 12.402, -12.358], [2.068, 0.081, -12.361], [6.085, 2.258, -10.534], [2.221, 10.226, -10.524], [2.027, 6.13, -10.248], [6.276, 6.348, -10.242], [1.928, 2.269, -10.205], [6.378, 10.2, -10.203], [4.094, 2.077, -8.691], [8.095, 2.061, -8.699], [4.215, 10.387, -8.685], [0.21, 10.404, -8.694], [4.15, 6.232, -8.661], [8.307, 6.231, -8.545], [-0.001, 0.002, -7.308], [8.227, 4.122, -7.264], [8.387, 8.34, -7.262], [4.154, 12.464, -7.297], [4.101, 4.142, -7.292], [4.204, 8.322, -7.289], [6.235, -0.011, -5.929], [6.166, 4.151, -5.908], [6.281, 8.321, -5.925], [2.073, 12.474, -5.93], [2.025, 4.141, -5.925], [2.14, 8.311, -5.907], [6.231, 10.385, -4.323], [6.231, 2.077, -4.323], [6.231, 6.231, -4.323], [2.077, 10.385, -4.323], [2.077, 2.077, -4.323], [2.077, 6.231, -4.323], [0.0, 10.385, -2.726], [8.308, 2.077, -2.726], [8.308, 6.231, -2.726], [4.154, 10.385, -2.726], [4.154, 2.077, -2.726], [4.154, 6.231, -2.726], [0.0, 0.0, -1.363], [8.308, 4.154, -1.363], [8.308, 8.308, -1.363], [4.154, 12.462, -1.363], [4.154, 4.154, -1.363], [4.154, 8.308, -1.363], [6.231, 0.0, 0.0], [6.231, 4.154, 0.0], [6.231, 8.308, 0.0], [2.077, 12.462, 0.0], [2.077, 4.154, 0.0], [2.077, 8.308, 0.0], [6.231, 10.385, 1.597], [6.231, 2.077, 1.597], [6.231, 6.231, 1.597], [2.077, 10.385, 1.597], [2.077, 2.077, 1.597], [2.077, 6.231, 1.597], [0.0, 10.385, 3.195], [8.308, 2.077, 3.195], [8.308, 6.231, 3.195], [4.154, 10.385, 3.195], [4.154, 2.077, 3.195], [4.154, 6.231, 3.195], [0.0, 0.0, 4.557], [8.308, 4.154, 4.557], [8.308, 8.308, 4.557], [4.154, 12.462, 4.557], [4.154, 4.154, 4.557], [4.154, 8.308, 4.557], [6.229, 0.04, 5.956], [6.256, 4.205, 5.898], [6.245, 8.292, 5.879], [2.064, 12.433, 5.908], [2.065, 4.128, 5.935], [2.08, 8.297, 5.966], [6.4, 6.267, 7.521], [6.2, 10.342, 7.464], [1.962, 2.019, 7.523], [6.288, 2.18, 7.536], [2.077, 6.184, 7.573], [2.065, 10.403, 7.571], [4.112, 2.124, 9.018], [8.215, 10.462, 9.125], [4.183, 10.296, 9.155], [4.308, 6.188, 9.165], [0.066, 6.16, 9.336], [8.285, 2.186, 9.338], [4.551, 0.037, 10.35], [3.23, 3.963, 10.498], [7.37, 12.492, 10.515], [-0.027, 8.399, 10.536], [3.614, 8.216, 10.535], [5.904, 4.823, 10.664], [1.882, 0.206, 10.977], [0.185, 4.142, 11.221], [7.569, 2.124, 12.642], [0.711, 6.267, 12.63], [6.266, 10.322, 12.676], [4.797, 6.277, 12.698], [3.54, 2.073, 12.715], [2.032, 10.355, 12.722], [5.526, 0.36, 12.998], [5.569, 3.746, 13.148], [2.669, 4.601, 13.154], [2.811, 7.897, 13.143], [8.25, 8.722, 13.231], [0.027, 12.036, 13.24], [1.395, 2.08, 14.293], [6.929, 6.244, 14.347], [4.155, 10.38, 14.343], [2.779, 0.006, 14.387], [-0.002, 4.161, 14.347], [5.527, 8.298, 14.367], [6.872, 1.539, 15.178], [4.101, 5.675, 15.219], [1.431, 6.743, 15.2], [4.22, 2.607, 15.219], [6.959, 10.908, 15.237], [1.339, 9.849, 15.261], [0.677, 0.003, 16.171], [4.872, -0.003, 16.171], [2.098, 4.134, 16.18], [6.218, 4.155, 16.18], [3.442, 8.299, 16.181], [7.618, 8.291, 16.192], [5.549, 9.854, 17.129], [8.323, 5.706, 17.109], [2.788, 1.56, 17.114], [5.514, 6.741, 17.123], [-0.013, 2.588, 17.098], [2.757, 10.899, 17.122], [4.159, 4.15, 18.057], [6.933, -0.001, 18.044], [1.376, 8.293, 18.056], [2.766, 6.217, 18.078], [5.545, 2.077, 18.077], [8.308, 10.378, 18.089], [4.153, 8.822, 19.03], [6.93, 4.676, 19.023], [1.39, 0.521, 19.01], [6.918, 7.762, 19.029], [1.38, 3.62, 19.014], [4.158, 11.934, 19.01], [0.692, 6.22, 19.966], [3.467, 2.077, 19.955], [6.231, 10.373, 19.953], [4.845, 6.224, 19.968], [7.621, 2.074, 19.952], [2.076, 10.374, 19.95], [2.759, 7.767, 20.913], [5.539, 3.628, 20.902], [8.311, 11.93, 20.888], [2.777, 4.677, 20.908], [5.541, 0.523, 20.888], [0.006, 8.819, 20.904], [1.389, 2.074, 21.826], [4.152, 10.376, 21.828], [6.925, 6.223, 21.869], [8.314, 4.154, 21.876], [2.77, -0.006, 21.851], [5.537, 8.294, 21.873], [1.363, 6.736, 22.832], [4.132, 2.6, 22.801], [6.916, 10.884, 22.777], [4.176, 5.709, 22.828], [6.934, 1.563, 22.779], [1.408, 9.85, 22.8]]}}], "notes_on_the_results": {"notes": ["in cell 1 the two interfaces together are rich in the semiconductor's anions, as the search could choose among a face's endings and add atoms; a real contact with fewer to draw on could have another barrier", "at electron barriers under 0.17 eV the Fermi level is inside r²SCAN's own conduction band, whose electrons may hold the barrier up", "in its cell the two crystals have mixed, so the interface isn't abrupt: the barrier there is that of the mixed layer found, and not of the contact's own crystal and face, and the interface energy includes the heat of that reaction, as far as this thin cell and short search let it go", "the search could add or remove atoms at the chemical potentials given, as if from a reservoir, and the interface energy includes what that gained; had the two crystals been their only source, with pure elements left over or the alloy's proportions shifted, the same cells would give 1.23 J/m², or less if those elements reacted in turn", "along (001) this ordered alloy is a stack of pure planes, and the search tried only three of each face's four endings, so which parent compound's layer meets the contact, and a surplus of up to a plane, may come from that limit or from only a slight preference", "the calculated gap is 0.2 to 0.4 eV narrower than the measured one"]}, "run_times": ["structure search with the learned potential PET-MAD (194 atoms): 1,011 s on 16 vCPUs (AMD EPYC).", "r²SCAN relaxation in our DFT code (194 atoms): 213 s on 60 vCPUs (AMD EPYC).", "r²SCAN single point in our DFT code (194 atoms): 343 s on 60 vCPUs (AMD EPYC)."]}